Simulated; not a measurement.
{"formula": "Tb12Re5C15", "space_group": "P-62m", "property": "orbital make-up of the electronic states", "method": {"name": "r²SCAN, with Löwdin's projections of the states", "program": "our DFT code", "known_error": "In our tests on 61 crystals, our DFT code and VASP agreed within 0.05 eV on a centre and 1 point on a share nine times in ten, but another choice of orbitals often changes a share by 10 to 60% of itself, and typically moves a centre by 0.1 eV, or by 0.3 for an early metal's d and 0.7 for a metal's p."}, "notes": ["Our DFT code projects the states on free atoms' orbitals, made orthogonal by Löwdin's method, and our own script averages over energy, so counts and shares are approximate.", "A shell's centre is the mean energy of the middle 80% of its filled states, over all its element's atoms, and its marks are the means around their 10% and 90% points. Its count includes its share of the bonds, so a formally empty shell has one too.", "Energies are from the Fermi level, and states are counted down to −12 eV, or −17 for Tb 5d and C 2p. A shell may have gaps between its marks, so its centre is a mean and needn't be a level. Weight in a distant band can pull a mark far out, and the centre too.", "Densities of states are of both spins, and are converged to about 5%, except beside narrow peaks and in dips. Those at the Fermi level are averaged over about 0.1 eV, so beside a steep edge they take in its tail.", "The rest of the states lies in shells that aren't named, such as most elements' outer s, or in no orbital, as between the atoms. Most metals' empty p shells aren't projected on, so their neighbours' counts and shares take in part of that weight.", "The d shell of Tb is wide enough to take in part of the neighbours' states, so its weight in the filled states and at the Fermi level can be too high.", "These states are calculated without spin–orbit coupling, which would split Re 5d.", "The remaining notes are on the crystal's structure and ground state.", "Tb is calculated as trivalent, with its 4f electrons held in the core, so their moment and levels are left out. Its PAW file is pslibrary's, regenerated with an added f projector that was set by agreement with VASP.", "The ground state's values with spin–orbit coupling are our DFT code's without it, plus the changes that VASP finds in r²SCAN, since our DFT code can't add it with our PAW files that hold 4f electrons in the core."], "structure": {"cell": {"a": 10.737, "c": 5.122}, "sites": [["Tb", "3f", 0.2055, 0, 0], ["Tb", "3f", 0.5743, 0, 0], ["Tb", "6k", 0.186, 0.4559, 0.5], ["Re", "2c", "1/3", "2/3", 0], ["Re", "3g", 0.8472, 0, 0.5], ["C", "3g", 0.2131, 0, 0.5], ["C", "3g", 0.5423, 0, 0.5], ["C", "3g", 0.6682, 0, 0.5], ["C", "6j", 0.1894, 0.4703, 0]], "relaxed_in": "r²SCAN", "starting_structure": "a calculated one from the Materials Project"}, "values": {"filled_shells": {"Tb 5d": {"electrons_per_atom": 2.0, "centre_eV": -3.34, "lower_mark_eV": null, "upper_mark_eV": -0.9}, "Re 5d": {"electrons_per_atom": 5.6, "centre_eV": -3.57, "lower_mark_eV": -7.6, "upper_mark_eV": -1.3}, "C 2p": {"electrons_per_atom": 3.2, "centre_eV": -3.88, "lower_mark_eV": -6.8, "upper_mark_eV": -1.6}}, "states_at_the_fermi_level_per_eV_per_atom": 0.26, "mean_states_per_eV_per_atom_in_ranges_from_the_fermi_level": {"−1.5 to 0 eV": 0.28, "−0.3 to 0 eV": 0.13, "0 to 0.3 eV": 0.39, "0 to 1.5 eV": 0.41}, "shares_at_the_fermi_level_percent": {"Tb 5d": 53, "Re 5d": 19, "C 2p": 17, "the rest": 11}, "states_at_the_fermi_level_per_eV_per_atom_of_its_element": {"Tb 5d": 0.37, "Re 5d": 0.32, "C 2p": 0.098}}, "ground_state": {"method": "r²SCAN", "program": "our DFT code", "energy_above_hull_meV_per_atom": 2, "magnetic_order_without_4f_moments": "none"}, "notes_on_the_results": {"notes": ["Part of Tb 5d lies far down, among the s bands, which pull its lower mark down to −9.2 eV, so that isn't given as a value.", "Within 1.5 eV of the Fermi level the density of states, per eV and atom and averaged over about 0.1 eV, is highest (0.64) at −1.45 eV. Within 1.5 eV of the Fermi level it is lowest (0.11) at −0.20 eV."]}, "run_times": {"this_property": ["Our DFT code, r²SCAN single point with density of states (32 atoms, 112 k-points, 637-point k-mesh for the density of states): 3.1 min on 16 vCPUs (Intel Xeon)."]}}